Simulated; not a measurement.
{"formula": "MgZnMn2O6", "space_group": "R3", "property": "Bader charges", "method": {"name": "r²SCAN+U (U = 1.7 eV on Mn), with Bader's analysis of the density", "program": "our DFT code", "known_error": "In our tests on over 100 crystals, our DFT code's and VASP's mean charges of an element differed by 0.01 e in the median, and by about 0.3 e at most, in perchlorates, where our DFT code's match a calculation with all the electrons."}, "notes": ["A Bader charge is not an oxidation state: in a salt it's usually smaller, and in an alloy it also counts how the atoms share the space.", "Our own script averages the atoms' charges, and gives any maximum of the density on a bond between two like atoms of a non-metal or metalloid to those atoms.", "The remaining notes are on the crystal's structure and ground state.", "In our tests on oxides, the gap in r²SCAN with a U missed measured ones by 0.5 eV on average, and was about as often too wide as too narrow.", "r²SCAN+U can choose the wrong magnetic order, or give one to a crystal that really has none."], "structure": {"cell": {"a": 4.949, "c": 13.756}, "sites": [["Mg", "3a", 0, 0, 0], ["Zn", "3a", 0, 0, 0.2746], ["Mn", "3a", 0, 0, 0.4817], ["Mn", "3a", 0, 0, 0.7991], ["O", "9b", 0.0165, 0.644, 0.0646], ["O", "9b", 0.0438, 0.3503, 0.5526]], "relaxed_in": "r²SCAN+U (U = 1.7 eV on Mn)", "starting_structure": "a guess, made by putting other elements into another crystal's structure, and relaxing or resizing it with learned potentials"}, "values": {"mean_charges_e": {"Mg": 1.76, "Zn": 1.38, "Mn": 2.01, "O": -1.2}, "mean_basin_volumes_Å3": {"Mg": 4.6, "Zn": 8.9, "Mn": 6.6, "O": 11.7}}, "ground_state": {"method": "r²SCAN+U", "program": "our DFT code", "energy_above_hull_meV_per_atom": 2, "magnetic_order": "ferromagnetic"}, "run_times": {"this_property": ["Our DFT code, r²SCAN+U single point with Bader charges (10 atoms, 8×8×8 k-mesh, spin-polarised): 23 s on 16 vCPUs (AMD EPYC)."]}}